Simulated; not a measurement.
{"formula": "LuOCl", "space_group": "R-3m", "property": "electric field gradients and quadrupole couplings", "method": {"name": "r²SCAN+rVV10", "program": "dft", "known_error": "In our tests on 74 crystals, 83 quadrupole couplings of various elements lay typically 10% from the measured ones, and within 25% four times in five, though small ones can be far off."}, "notes": ["The gradients are for atoms at rest. Vzz is the tensor's principal value of largest size. A coupling is the size of eQVzz/h, for the isotope's tabulated quadrupole moment Q (Stone, IAEA, INDC(NDS)-0833, 2021).", "Spin–orbit coupling is left out, which can move the gradients at and beside Lu. In our tests it moved some heavy elements' by next to nothing, and Bi's in Bi₂Se₃ by over half.", "The remaining notes are on the crystal's structure and ground state.", "The gap in r²SCAN+rVV10 is typically 20 to 30% too narrow, by our tests."], "caution": "The crystal's structure or ground state is in some doubt; see the notes after the results.", "values": {"sites": {"Lu": {"Vzz_1e21_V_per_m2": 4.59, "asymmetry": 0.0, "isotope": "175Lu", "quadrupole_coupling_size_MHz": 387, "highest_NQR_line_MHz": 83.0}, "O": {"Vzz_1e21_V_per_m2": -1.63, "asymmetry": 0.0, "isotope": "17O", "quadrupole_coupling_size_MHz": 1.01, "highest_NQR_line_MHz": 0.303}, "Cl": {"Vzz_1e21_V_per_m2": 0.69, "asymmetry": 0.0, "Vzz_axis": "along c", "isotope": "35Cl", "quadrupole_coupling_size_MHz": 1.36, "highest_NQR_line_MHz": 0.679}}}, "structure": {"cell": {"a": 3.685, "c": 27.727}, "sites": [["Lu", "6c", 0, 0, 0.2172], ["O", "6c", 0, 0, 0.1366], ["Cl", "6c", 0, 0, 0.3877]], "relaxed_in": "r²SCAN+rVV10", "starting_structure": "a calculated one from the Alexandria database"}, "ground_state": {"method": "r²SCAN+rVV10", "program": "dft", "energy_above_hull_meV_per_atom": 0, "magnetic_order": "none"}, "notes_on_the_results": {"notes": ["By Löwdin's projections, Cl's p orbital along the axis of Vzz holds 1.80 electrons, and the two across it 1.80 each on average. These counts move charge from anions to cations, so they compare only between sites with like neighbours, and to about 0.03 electron. In our tests an imbalance of under 0.2 electron followed the gradient poorly.", "The remaining notes are on the crystal's structure and ground state.", "Learned potentials relaxed some other structures of this formula and put them higher, and DFT didn't calculate them, so one may still be lower."]}, "run_times": {"this_property": ["r²SCAN+rVV10 single point with electric field gradients (6 atoms, 432 k-points): 10 s on 4 vCPUs (AMD EPYC).", "r²SCAN+rVV10 single point (6 atoms, 432 k-points): 10 s on 4 vCPUs (AMD EPYC).", "Together these used 80 vCPU-seconds."]}}